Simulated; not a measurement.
{"formula": "NaLiTcBr6", "space_group": "P-31c", "property": "magnetic ground state among collinear orders", "method": {"name": "r²SCAN+rVV10", "program": "dft", "known_error": "On insulators without a U in our tests, it told rightly whether a magnet has a net moment or is an antiferromagnet in 124 of 135, missed measured ordered moments by 0.4 μB on average, and gave an order to 9 of 22 that really have none. Its competing phases and elements may have used any of our builds. Put on one zero, their energies agreed within 0.13 meV per atom in nine of ten, but about one magnetic run in fifty ended in another state."}, "notes": ["The moments are spins alone, and a site's is that within a sphere whose radius is about 0.4 of its atom's shortest bond. That holds only a third to three quarters of a 4d or 5d ion's spin.", "Without a U, the gap in r²SCAN+rVV10 of a compound with moments on an open d shell can be several times too narrow."], "caution": "Some of these results are doubtful; see the notes after them.", "values": {"magnetic_order": "antiferromagnetic", "kind_of_order_is_decided_in_this_method": true, "net_moment_μB_per_formula_unit": 0.0, "site_moments_μB": {"Tc": [2.18, -2.18], "Br": [0.03, -0.03]}, "list_of_orders": [{"order": "the ground state's order (spins opposed in 2/3 of the Tc–Tc pairs at 6.68 Å and 2/3 at 7.35 Å)", "energy_meV_per_magnetic_atom": -7.6}, {"order": "spins opposed in 2/3 of the Tc–Tc pairs at 6.68 Å and half at 7.35 Å", "energy_meV_per_magnetic_atom": -6.9}, {"order": "spins opposed in 2/3 of the Tc–Tc pairs at 6.68 Å and 1/3 at 7.35 Å", "energy_meV_per_magnetic_atom": -6.3}, {"order": "spins opposed in none of the Tc–Tc pairs at 6.68 Å and all at 7.35 Å", "energy_meV_per_magnetic_atom": -3.6}, {"order": "parallel spins", "energy_meV_per_magnetic_atom": 0}]}, "structure": {"cell": {"a": 6.681, "c": 12.509}, "sites": [["Na", "2b", 0, 0, 0], ["Li", "2c", "1/3", "2/3", 0.25], ["Tc", "2d", "2/3", "1/3", 0.25], ["Br", "12i", 0.0175, 0.3681, 0.6333]], "relaxed_in": "r²SCAN+rVV10", "starting_structure": "a calculated one from the Alexandria database"}, "ground_state": {"method": "r²SCAN+rVV10", "program": "dft", "energy_above_hull_meV_per_atom": 15}, "notes_on_the_results": {"notes": ["By their coarse meshes of k-points, the list's energies can be several meV off.", "Spins are opposed in 2/3 of the Tc–Tc pairs at 6.68 Å and in 2/3 at 7.35 Å. The spins form alternating (110) layers, 3.3 Å apart. With its spins parallel, the net moment is 3.00 μB per formula unit, which counts the spin outside the spheres too.", "This is the lowest state found from seven collinear starts. The list's distances and energies, per Tc, are from rougher runs with fewer k-points, on the structure relaxed from parallel spins. With the full k-points, and relaxed only where that promised a gain, this state lies 7.5 meV per Tc below parallel spins. Relaxing this order promised next to no gain, so its structure is the one to which the parallel start relaxed. The list leaves out further states, from −1.8 up."]}}